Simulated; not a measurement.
{"material": "a (101) superlattice of rutile TiO₂ and SnO₂, with 1 and 1 planes of cations in turn, stress-free", "wanted": "its energy against competing phases", "series": ["a (hkl) superlattice of rutile TiO₂ and SnO₂, with 1 and 1 planes of cations in turn, stress-free: the layers' plane changes", "a (101) superlattice of rutile TiO₂ and another oxide, with 1 and 1 planes of cations in turn, stress-free: that oxide changes", "a (101) superlattice of rutile TiO₂ and SnO₂, stress-free: the number of planes of each changes"], "method": "Plane-wave PAW DFT in VASP 6.6.1 (a patched build, r10), at 0 K and without spin, in a neutral periodic cell, Ti₄Sn₄O₁₆. It has a cutoff of 600 eV, mostly the GW potentials, a correction for Pulay stress, and 12 k-points, moved a quarter of a step off Γ. The learned potential PET-MAD searched for distortions from 34 shaken starts, and PBEsol relaxed its lowest minimum. Each functional relaxed the atoms and the lattice itself, and went on downhill wherever a vibration at Γ was unstable, alone or with a strain, whose stiffness was taken from the learned potential. So only distortions with this cell's period were tried. Each other phase has its own search and relaxations, in a cell and on a k-mesh of its own. HSE06's energies are for the r²SCAN+rVV10 structures, as PBEsol's on a fine k-mesh plus the hybrid's change from it on a coarse one.", "definitions": "A formula unit is that of the undoped host, TiO₂, with its share of any added or missing atoms. Energies have no zero-point or thermal part, and no surfaces. A cell's framework is the bonds of the cations on Ti's sites, up to 1.3 times each one's mean length. The cell counts as its phase while it keeps most of the ideal framework's bonds, gains few others, and keeps roughly its shape, so it may be tilted, distorted, or rebuilt around a dopant. Coordinations are Hoppe's effective ones. Other compounds of these elements, which weren't tried, may lie lower.", "known_errors": ["Against measurements, where the first method is judged by marks that were set beforehand.", "The enthalpy from undoped rutile to anatase, brookite and α-PbO₂-type TiO₂, in r²SCAN+rVV10, PBEsol, the LDA and HSE06: 3 changes are off by 169%, 287%, 240% and 305% of their mean size (mark 50%); the sign is right in 0, 0, 0 and 0 of 3 (mark 100%). That misses.", "No superlattice has a check against measurements.", "No energy of splitting has a check against measurements.", "In four cases, finer k-meshes moved these energies by up to 1.5 meV per formula unit (6% of that difference), and HSE06's by up to 4 meV (1% of that one).", "The learned potential slightly favours polar forms. Of the first 135 cells that were searched again from another seed, two ended lower, by 1 and 4 meV per formula unit. "], "a_formula_unit_could_split_into": {"rutile TiO₂": 0.5, "rutile SnO₂": 0.5}, "its energy over the compounds into which it could split, in meV per formula unit": {"r²SCAN+rVV10": 115.2, "PBEsol": 122.3, "LDA": 132.9, "HSE06": 114.2, "methods_agree_on_the_sign": "yes"}, "each_phase_in_r²SCAN+rVV10": {"rutile": {"space_group": "Pc", "a_b_c_A": [4.652, 4.679, 3.092], "volume_per_formula_unit_A3": 33.66, "mean_bond_A_and_coordination": {"Ti": [1.958, 5.7], "Sn": [2.054, 6.0]}, "framework's_bonds": {"ideal": 48, "lost": 0, "new": 0}, "largest_shift_from_an_ideal_site_A": 0.12, "HSE06_gap_eV": 3.62}, "rutile TiO₂": {"space_group": "P4_2/mnm", "a_b_c_A": [4.584, 4.584, 2.951], "volume_per_formula_unit_A3": 31.0, "mean_bond_A_and_coordination": {"Ti": [1.954, 6.0]}, "framework's_bonds": {"ideal": 48, "lost": 0, "new": 0}, "largest_shift_from_an_ideal_site_A": 0.0, "HSE06_gap_eV": 3.4}, "rutile SnO₂": {"space_group": "P4_2/mnm", "a_b_c_A": [4.747, 4.747, 3.201], "volume_per_formula_unit_A3": 36.07, "mean_bond_A_and_coordination": {"Sn": [2.061, 6.0]}, "framework's_bonds": {"ideal": 48, "lost": 0, "new": 0}, "largest_shift_from_an_ideal_site_A": 0.01, "HSE06_gap_eV": 2.91}}, "run_times": ["a search with the learned potential PET-MAD, 3 runs (24 atoms): 56 to 169 s each on 16 vCPUs (AMD EPYC, Intel Xeon).", "PBEsol relaxation in VASP, 8 runs (24 atoms): 154 to 585 s each on 16 vCPUs (AMD EPYC, Intel Xeon).", "PBEsol forces on displaced atoms in VASP, 12 runs (24 atoms): 512 to 931 s each on 16 vCPUs (AMD EPYC, Intel Xeon).", "r²SCAN+rVV10 relaxation in VASP, 4 runs (24 atoms): 811 to 1,492 s each on 16 vCPUs (AMD EPYC, Intel Xeon).", "PBEsol permittivity and Born charges by perturbation theory in VASP, 4 runs (24 atoms): 1,226 to 2,754 s each on 16 vCPUs (AMD EPYC).", "r²SCAN+rVV10 forces on displaced atoms in VASP, 8 runs (24 atoms): 681 to 863 s each on 16 vCPUs (AMD EPYC, Intel Xeon).", "r²SCAN+rVV10 relaxation under constant forces in VASP, 2 runs (24 atoms): 820 to 933 s each on 16 vCPUs (AMD EPYC).", "r²SCAN+rVV10 levels on a fine mesh in VASP (24 atoms): 638 s on 16 vCPUs (AMD EPYC).", "PBEsol relaxation under constant forces in VASP, 2 runs (24 atoms): 148 to 150 s each on 16 vCPUs (AMD EPYC).", "PBEsol levels on a fine mesh in VASP, 4 runs (24 atoms): 229 to 499 s each on 16 vCPUs (AMD EPYC, Intel Xeon).", "LDA relaxation in VASP, 3 runs (24 atoms): 272 to 877 s each on 16 vCPUs (AMD EPYC).", "LDA forces on displaced atoms in VASP, 4 runs (24 atoms): 286 to 823 s each on 16 vCPUs (AMD EPYC, Intel Xeon).", "LDA permittivity and Born charges by perturbation theory in VASP (24 atoms): 1,121 s on 16 vCPUs (Intel Xeon).", "LDA relaxation under constant forces in VASP, 2 runs (24 atoms): 188 to 560 s each on 16 vCPUs (AMD EPYC).", "LDA levels on a fine mesh in VASP (24 atoms): 476 s on 16 vCPUs (AMD EPYC).", "HSE06 single point in VASP, 3 runs (24 atoms): 648 to 813 s each on 32 vCPUs (AMD EPYC, Intel Xeon).", "dielectric-dependent hybrid single point in VASP (24 atoms): 617 s on 32 vCPUs (AMD EPYC)."]}